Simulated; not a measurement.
{"formula": "Sc6GeAs2Se3", "space_group": "C2/m", "property": "Bader charges", "method": {"name": "r²SCAN, with Bader's analysis of the density", "program": "our DFT code", "known_error": "In our tests on over 100 crystals, our DFT code's and VASP's mean charges of an element differed by 0.01 e in the median, and by about 0.3 e at most, in perchlorates, where our DFT code's match a calculation with all the electrons."}, "notes": ["A Bader charge is not an oxidation state: in a salt it's usually smaller, and in an alloy it also counts how the atoms share the space.", "Our own script averages the atoms' charges, and gives any maximum of the density on a bond between two like atoms of a non-metal or metalloid to those atoms.", "Electrons between the atoms, as in an electride, count as an atom's unless the density has a maximum there."], "structure": {"cell": {"a": 16.931, "b": 3.868, "c": 7.774, "beta": 103.67}, "sites": [["Sc", "4i", 0.162, 0, 0.0885], ["Sc", "4i", 0.1696, 0, 0.5758], ["Sc", "4i", 0.4979, 0, 0.7597], ["Ge", "2a", 0, 0, 0], ["As", "4i", 0.3332, 0, 0.6663], ["Se", "2c", 0, 0, 0.5], ["Se", "4i", 0.3323, 0, 0.1674]], "relaxed_in": "r²SCAN", "starting_structure": "a calculated one from the Alexandria database"}, "values": {"mean_charges_e": {"Sc": 1.64, "Ge": -1.92, "As": -1.8, "Se": -1.44}, "mean_basin_volumes_Å3": {"Sc": 11.3, "Ge": 30.1, "As": 29.9, "Se": 29.9}}, "ground_state": {"method": "r²SCAN", "program": "our DFT code", "energy_above_hull_meV_per_atom": 2, "magnetic_order": "none"}, "run_times": {"this_property": ["Our DFT code, r²SCAN single point with Bader charges (12 atoms, 405 k-points): 23 s on 16 vCPUs (AMD EPYC)."]}}